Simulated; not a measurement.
{"formula": "TaNbVW", "space_group": "Pmmm", "property": "orbital make-up of the electronic states", "method": {"name": "r²SCAN, with Löwdin's projections of the states", "program": "our DFT code", "known_error": "In our tests on 61 crystals, our DFT code and VASP agreed within 0.05 eV on a centre and 1 point on a share nine times in ten, but another choice of orbitals often changes a share by 10 to 60% of itself, and typically moves a centre by 0.1 eV, or by 0.3 for an early metal's d and 0.7 for a metal's p."}, "notes": ["Our DFT code projects the states on free atoms' orbitals, made orthogonal by Löwdin's method, and our own script averages over energy, so counts and shares are approximate.", "A shell's centre is the mean energy of the middle 80% of its filled states, over all its element's atoms, and its marks are the means around their 10% and 90% points. Its count includes its share of the bonds, so a formally empty shell has one too.", "Energies are from the Fermi level, and states are counted down to −17 eV. A shell may have gaps between its marks, so its centre is a mean and needn't be a level. Weight in a distant band can pull a mark far out, and the centre too.", "Densities of states are of both spins, and are converged to about 5%, except beside narrow peaks and in dips. Those at the Fermi level are averaged over about 0.1 eV, so beside a steep edge they take in its tail.", "The rest of the states lies in shells that aren't named, such as most elements' outer s, or in no orbital, as between the atoms. Most metals' empty p shells aren't projected on, so their neighbours' counts and shares take in part of that weight.", "These states are calculated without spin–orbit coupling, which would split Ta 5d and W 5d.", "The remaining notes are on the crystal's structure and ground state.", "r²SCAN can give a metal moments that are too large, or that the real one lacks, and can choose the wrong order."], "structure": {"cell": {"a": 3.213, "b": 4.534, "c": 4.543}, "sites": [["Ta", "1a", 0, 0, 0], ["Nb", "1g", 0, 0.5, 0.5], ["V", "1d", 0.5, 0, 0.5], ["W", "1f", 0.5, 0.5, 0]], "relaxed_in": "r²SCAN", "starting_structure": "a calculated one from the Alexandria database"}, "values": {"filled_shells": {"Ta 5d": {"electrons_per_atom": 4.0, "centre_eV": -2.09, "lower_mark_eV": -4.0, "upper_mark_eV": -0.6}, "Nb 4d": {"electrons_per_atom": 4.3, "centre_eV": -2.13, "lower_mark_eV": -4.0, "upper_mark_eV": -0.6}, "V 3d": {"electrons_per_atom": 3.8, "centre_eV": -1.52, "lower_mark_eV": -3.3, "upper_mark_eV": -0.4}, "W 5d": {"electrons_per_atom": 5.0, "centre_eV": -2.09, "lower_mark_eV": -3.9, "upper_mark_eV": -0.6}}, "states_at_the_fermi_level_per_eV_per_atom": 0.74, "mean_states_per_eV_per_atom_in_ranges_from_the_fermi_level": {"−1.5 to 0 eV": 1.27, "−0.3 to 0 eV": 0.8, "0 to 0.3 eV": 0.91, "0 to 1.5 eV": 0.61}, "shares_at_the_fermi_level_percent": {"V 3d": 30, "Nb 4d": 20, "Ta 5d": 18, "W 5d": 15, "the rest": 18}, "states_at_the_fermi_level_per_eV_per_atom_of_its_element": {"Ta 5d": 0.53, "Nb 4d": 0.58, "V 3d": 0.88, "W 5d": 0.44}}, "ground_state": {"method": "r²SCAN", "program": "our DFT code", "energy_above_hull_meV_per_atom": 79, "magnetic_order": "antiferromagnetic"}, "notes_on_the_results": {"notes": ["Within 1.5 eV of the Fermi level the density of states, per eV and atom and averaged over about 0.1 eV, is highest (1.80) at −0.85 eV. It stays above half of that from −2.23 to −0.28 eV, which reaches beyond those 1.5 eV. Within 1.5 eV of the Fermi level it is lowest (0.44) at +1.25 eV."]}, "run_times": {"this_property": ["Our DFT code, r²SCAN single point with density of states (16 atoms, 200 k-points, 1,215-point k-mesh for the density of states, spin-polarised): 89 s on 16 vCPUs (Intel Xeon)."]}}